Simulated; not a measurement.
{"formula": "CrMnAs", "space_group": "P4/nmm", "property": "optical response and colour of a metal", "method": {"name": "r²SCAN", "program": "dft", "known_error": "In our tests on 21 metals, its reflectance near 633 nm missed the measured one by 4 percentage points in the median, but by 19 to 28 in copper, TiN and AuAl₂, and in an earlier test by 38 in VN."}, "notes": ["The spectrum is that of independent particles, without local fields or spin–orbit coupling. The free electrons' damping isn't calculated, but taken as 0.1 eV. The transitions between bands are smeared by 0.1 eV, and their lifetimes, which would smooth peaks and dips, are left out.", "A reflectance is a flat surface's at normal incidence, and the colour is that of its mirror reflection in daylight. They and ε are means over polarisations. The film is free-standing and has that mean ε, and the sunlight is AM1.5G. The sphere is far smaller than the wavelength, and a value for a range is a mean over photon energy.", "These are the figures of the magnetic order that is given, and can change much with that order. The plasma energy and colour can be far off if the moments are false. Its magnetic order, with its orbitals, has less symmetry than the structure, and so adds to any difference between polarisations. Domains, or warmth, would average that part out.", "The remaining notes are on the crystal's structure and ground state.", "r²SCAN puts the magnetic metals Cr, Fe and Co too low in energy beside many of their compounds, so one that has been made can seem unstable, most of all where that element is among its competing phases.", "r²SCAN can give a metal moments that are too large, or that the real one lacks, and can choose the wrong order.", "r²SCAN's large moments on Cr or Mn made several metals' volumes over 5% too large in our tests."], "caution": "Some of these results are doubtful; see the notes after them.", "structure": {"origin_choice": 2, "cell": {"a": 3.883, "c": 6.407}, "sites": [["Cr", "2a", 0.75, 0.25, 0], ["Mn", "2c", 0.25, 0.25, 0.3387], ["As", "2c", 0.25, 0.25, 0.733]], "relaxed_in": "r²SCAN", "starting_structure": "a calculated one from the Open Quantum Materials Database"}, "values": {"unscreened_plasma_energy_of_free_electrons_eV": null, "polarisation_of_plasmon_and_onset": "none, as they are those of the mean ε", "lowest_plasmon_eV": null, "interband_onset_eV": null, "reflectance_percent": {"450 nm": 42, "550 nm": 44, "633 nm": 45, "650 nm": 45}, "permittivity_at_633_nm": {"ε1": 7.4, "ε2": 16}, "interband_ε2": {"0.5 eV": 15, "0.75 eV": 15, "1 eV": 23, "1.25 eV": 22, "1.5 eV": 22, "2 eV": 15, "3 eV": 12, "5 eV": 9.5}, "colour_CIELAB": {"L*": 72, "a*": -1, "b*": 2, "C*": 2}, "sunlight_absorbed_by_an_opaque_piece_percent": 53, "daylight_through_a_10_nm_film_percent": 28, "width_of_hyperbolic_range_eV": null, "absorption_of_a_small_sphere_in_water_um2_per_um3": {"400 to 700 nm": 13, "700 to 1350 nm": 4.2}, "mean_interband_ε2_from_800_to_2500_nm": 20}, "ground_state": {"method": "r²SCAN", "program": "dft", "energy_above_hull_meV_per_atom": 33, "magnetic_order": "antiferromagnetic"}, "notes_on_the_results": {"notes": ["In this method it is a semimetal, whose few free carriers depend on how the Fermi level is smeared. Their plasma energy comes out about 1.1 eV (1.2 across c and 1.0 along c), which is too rough to count as a value, and the plasmon gets none either.", "Up to 8 eV, the mean ε₂ of the transitions between bands has a local peak of 22 at 1.1 eV. It is already over 1 at 0.3 eV, the lowest energy that is looked at, so no onset is given.", "At 633 nm, depending on the polarisation, it reflects 45% across c and 43% along c, a contrast of 2 points.", "The absorption of a small sphere of it in water has no strong, clear peak between 0.5 and 5 eV, but rises to 44 μm² per μm³ by 5 eV. The sphere's plasmon needs ε₁ near −3.5 and a small ε₂.", "From 5.90 eV to 6.56 eV, ε₁ is negative for one polarisation and positive for another, and that is the widest of several such stretches. But to count as hyperbolic it has to be larger in size than ε₂ in both, and no such range is 0.05 eV wide. Within that stretch it comes nearest at 6.24 eV, where ε is −0.04 + 8.3i across c and 0.56 + 8.2i along c.", "The order of its spins splits polarisations that the structure makes alike, so its contrast between polarisations and any hyperbolic range may owe something to that order, and aren't given as values.", "The remaining notes are on the crystal's structure and ground state.", "In its magnetic order, a distortion strains the crystal by up to 0.5% and shifts atoms by up to 0.05 Å, which is averaged out in the structure that is given."]}, "run_times": {"this_property": ["r²SCAN single point with independent-particle optics (6 atoms, 972 k-points, 50 empty bands, spin-polarised): 65 min on 4 vCPUs (AMD EPYC)."]}}